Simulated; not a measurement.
{"formula": "SnO2", "space_group": "P4_2/mnm", "property": "a dopant's or impurity's charge states, levels and formation energy", "of": {"defect": "Mg on Sn's site"}, "series": ["Guests on Sn's site in SnO2 (P4_2/mnm)", "Mg on Sn's site in different crystals"], "results": {"r²SCAN": {"method": {"name": "r²SCAN supercell at one k-point, searched from several starting structures in PBEsol, corrected for its size, and set against HSE06's band edges, with the energies of the states that are stable or nearly so from a larger supercell of 144 atoms", "program": "VASP 6.6.1 for the supercells and the alignment of the band edges, and our DFT code for the host's permittivities, gap in HSE06 and competing phases, with our own scripts for the search, the relaxations and the size correction", "known_error": "As it's run here, against 16 measured levels of s and p elements on a site (12 in Si or Ge), this method was 0.09 eV off on average, or 7% of the gap (34% at worst), where guessing mid-gap is 31% off. That passed our mark. It gave no value for 2 more. The tests of the method as it's run here weren't blind: the calculation, and our rules for which values count, were refined after results on those cases had been seen, though nothing was fitted to them. Formation energies were checked only for 8 interstitial 3d metals in Si, and were 0.43 eV (16%) from measured ones on average, and mostly too low.", "formation_energies": "They are VASP's, all raised by 0.13 eV, which is our DFT code's difference from it on single points at a charge of −1, each with its own elements. That is because VASP's PAW files here are lighter."}, "values": {"host_band_gap_in_HSE06_eV": 2.85, "stable_charges": null, "transition_levels": [{"charges": "+1/0", "above_valence_band_eV": null, "below_conduction_band_eV": null}, {"charges": "0/-1", "above_valence_band_eV": null, "below_conduction_band_eV": null}, {"charges": "-1/-2", "above_valence_band_eV": 1.57, "below_conduction_band_eV": 1.29}], "formation_energy_with_fermi_level_at_valence_band_top_eV": {"+1": null, "0": null, "-1": 4.89, "-2": 6.46}, "formation_energy_with_fermi_level_in_mid_gap_eV": 3.47, "growth_for_these_energies": {"favours_the_defect": "most", "chemical_potentials_from_elements_at_0_K_eV": {"Mg": -4.89, "Sn": -3.41}, "in_equilibrium_with": ["O₂ gas at 1000 K and 1 bar", "solid Mg₂SnO₄ from Alexandria"]}, "unpaired_electrons": {"+1": 1, "0": 0, "-1": 1, "-2": 0}, "capture_of_a_carrier": {"charge_before": -2, "captures": "hole", "zero_phonon_line_eV": 1.57, "relaxation_energy_eV": null, "mean_phonon_energy_meV": null, "huang_rhys_factor": null, "classical_barrier_to_nonradiative_capture_eV": null, "emission_peak_if_radiative_eV": null, "emission_width_at_300_K_eV": null}}, "bader_charges": {"method": "Bader's partition of r²SCAN's density in our DFT code, on VASP's structures and spins, in units of e. They are usually much smaller than formal charges.", "by_the_cell's_charge": {"+2": {"guest": 1.76, "atom_that_it_replaces": 2.63, "nearest_neighbours": [{"element": "O", "count": 6, "mean_charge": -1.02, "in_the_perfect_crystal": -1.31}]}, "+1": {"guest": 1.76, "atom_that_it_replaces": 2.63, "nearest_neighbours": [{"element": "O", "count": 6, "mean_charge": -1.09, "in_the_perfect_crystal": -1.31}]}, "−1": {"guest": 1.77, "atom_that_it_replaces": 2.63, "nearest_neighbours": [{"element": "O", "count": 6, "mean_charge": -1.28, "in_the_perfect_crystal": -1.31}]}, "−2": {"guest": 1.77, "atom_that_it_replaces": 2.63, "nearest_neighbours": [{"element": "O", "count": 6, "mean_charge": -1.36, "in_the_perfect_crystal": -1.31}]}}}, "second_code": {"method": "Our DFT code repeated the stable states in r²SCAN as single points on VASP's structures and spins, with its own PAW files and its own energies of the elements. It then searched each for a lower electronic state, with the spin free and the atoms held. The structures, the band edges, any change in a larger supercell and any hydrogen-like estimate are taken from the first calculation, so those aren't checked.", "levels_above_valence_band": {"(−1/−2)": {"VASP_eV": 1.57, "dft_eV": 1.54, "difference_as_percent_of_the_gap": -1.0}}, "formation_energy_from_the_elements_in_mid_gap": {"VASP_eV": 1.86, "dft_eV": 1.99, "difference_as_percent": 6.8}, "search_by_charge": {"+2": "It found no state more than 0.05 eV lower.", "+1": "It found no state more than 0.05 eV lower.", "−1": "It found no state more than 0.05 eV lower.", "−2": "It found no state more than 0.05 eV lower."}}, "g0w0": {"method": "Our DFT code ran G₀W₀ from r²SCAN, without spin–orbit coupling, on the host's own cell, with a k-mesh of 5×3×3, and on the defect's closed shells, with the supercell's 72 sites and one k-point. A closed shell's quasiparticle gives the level with the atoms held, and our own code corrects that for the cell's size, taking its charge as a point. VASP's energy of the relaxation that follows is added where an electron leaves, and subtracted where one arrives. A level that takes several electrons at once is the mean of its steps. These levels weren't converged in the cell's size or checked against measurements, and a d or f level can depend strongly on the functional from which G₀W₀ starts.", "host's_gap_eV": 3.28, "levels": {"(−1/−2)": {"r²SCAN's_level_as_percent_of_HSE06's_gap": 55, "G₀W₀'s_level_above_its_valence_band_eV": 1.14, "as_percent_of_its_gap": 35, "steps": [{"from_charge": -2, "to_charge": -1, "G₀W₀'s_level_with_the_atoms_held_eV": 0.74, "r²SCAN's_relaxation_energy_eV": 0.31, "change_in_a_larger_supercell_eV": 0.09, "doubt": "With the atoms held in the first supercell, the carrier may be mixed with its band, so this relaxation energy isn't settled, and the level is less sure."}]}}}}, "HSE06": {"method": {"name": "HSE06 supercell at one k-point, with the atoms relaxed from where r²SCAN left them after a search in PBEsol, and also from where the other hybrid did, and corrected for its size, with r²SCAN's changes of energy in a larger supercell of 144 atoms", "program": "Our DFT code, after the semilocal runs in VASP 6.6.1, with our own scripts for the search, the relaxations and the size correction", "known_error": "As it's run here, against 18 measured levels of s and p elements on a site (13 in Si or Ge), this method was 0.08 eV off on average, or 9% of the gap (36% at worst), and mostly too high, where guessing mid-gap is 32% off. That passed our mark. The tests of the method as it's run here weren't blind: the calculation, and our rules for which values count, were refined after results on those cases had been seen, though nothing was fitted to them."}, "values": {"host_band_gap_eV": 2.86, "stable_charges": null, "transition_levels": [{"charges": "+1/0", "above_valence_band_eV": null, "below_conduction_band_eV": null}, {"charges": "0/-1", "above_valence_band_eV": null, "below_conduction_band_eV": null}, {"charges": "-1/-2", "above_valence_band_eV": 1.25, "below_conduction_band_eV": 1.61}], "capture_of_a_carrier": {"charge_before": -1, "captures": "electron", "zero_phonon_line_eV": 1.61, "relaxation_energy_eV": 1.29, "mean_phonon_energy_meV": 50, "huang_rhys_factor": 25.9, "classical_barrier_to_nonradiative_capture_eV": 0.02, "emission_peak_if_radiative_eV": null, "emission_width_at_300_K_eV": null}}}, "DD-RSH-CAM": {"method": {"name": "DD-RSH-CAM supercell at one k-point, with the atoms relaxed from where r²SCAN left them after a search in PBEsol, and also from where the other hybrid did, and from its own state with a further hole, and corrected for its size, with r²SCAN's changes of energy in a larger supercell of 144 atoms", "program": "Our DFT code, after the semilocal runs in VASP 6.6.1, with our own scripts for the search, the relaxations and the size correction", "known_error": "As it's run here, against 16 measured levels of s and p elements on a site (13 in Si or Ge), this method was 0.10 eV off on average, or 10% of the gap (42% at worst), and mostly too high, where guessing mid-gap is 31% off. That passed our mark. It gave no value for 2 more. The tests of the method as it's run here weren't blind: the calculation, and our rules for which values count, were refined after results on those cases had been seen, though nothing was fitted to them."}, "values": {"host_band_gap_eV": 4.14, "stable_charges": null, "transition_levels": [{"charges": "+1/0", "above_valence_band_eV": null, "below_conduction_band_eV": null}, {"charges": "0/-1", "above_valence_band_eV": null, "below_conduction_band_eV": null}, {"charges": "-1/-2", "above_valence_band_eV": 2.54, "below_conduction_band_eV": 1.6}]}}}, "agreement": "This defect has no settled list of stable charges in r²SCAN, HSE06 or DD-RSH-CAM, so the functionals aren't compared on those, or on whether it has donor or acceptor levels. The one level that can be compared is (−1/−2): r²SCAN, HSE06 and DD-RSH-CAM put it 55%, 44% and 61% of the way up their gaps, and differ by 17% of the gap. Levels that aren't settled in r²SCAN, HSE06 and DD-RSH-CAM are left out of this comparison, and may differ more. These results aren't independent: the hybrids start from r²SCAN's structures and spins, from each other's, or from their own with a further hole, and try no other charge, and r²SCAN takes HSE06's band edges. At a charge of +1 their spins differ, with a net moment of 1 μB in r²SCAN, 1 μB in HSE06 and 3 μB in DD-RSH-CAM. At a charge of 0 their spins differ, with a net moment of 0 μB in r²SCAN, 0 μB in HSE06 and 2 μB in DD-RSH-CAM.", "formation_energy_from_the_elements_in_mid_gap": {"about": "The guest comes from its element at 0 K, and any atom that it replaces returns to its own, so no compound limits their chemical potentials. The Fermi level is in the middle of HSE06's gap, and each method has its own lowest charge there. The elements have r²SCAN's structures and magnetic orders in each method, but for weak moments and moves worth under 0.05 eV, and any change that r²SCAN found in a larger supercell is added in each, unless the notes on HSE06 say otherwise. Unless it's noted otherwise, the r²SCAN and rev-vdW-DF2 values are VASP's, shifted by our DFT code's difference from it on single points in r²SCAN. The HSE06 value comes from the same code and supercells as its levels, with no dispersion forces. The rev-vdW-DF2 value comes from single points in VASP on r²SCAN's structures and spins, at each charge within 0.5 eV of the lowest in r²SCAN. HSE06's and rev-vdW-DF2's formation energies haven't been checked against measurements.", "r²SCAN": {"program": "VASP, shifted towards our DFT code", "charge": -1, "energy_eV": 1.99}, "HSE06": {"no_value": "It isn't settled in this method."}, "rev-vdW-DF2": {"program": "VASP, shifted towards our DFT code", "charge": -1, "energy_eV": 1.46}, "agreement": {"on_the_sign": "they agree", "spread_eV": 0.53, "spread_as_percent_of_the_mean_size": 31}}, "explaining_quantities": {"about": "These are for the first supercell, and the charges that came out stable, except those whose energy is only an estimate. Each functional relaxes from the last one's structure, and stops once it's predicted to gain under 8 meV more (16 in r²SCAN, after its first step), so distances may be a few hundredths of an Å off its own minimum, or still the last one's. One k-point can split bonds that should be equal, by as much as 6% for a soft centre in a narrow gap, and so a splitting of that size doesn't show a real distortion. A guest's move off its site may be false too. Orbitals are Kohn–Sham ones at the supercell's one k-point, which misses the band edges, and count from that functional's own valence-band top with no correction for the cell's charge, so they aren't transition levels. The nearest atoms needn't all be bonded.", "host_band_edges_on_r²SCAN's_structure_with_the_mean_potentials_aligned": {"r²SCAN": {"valence_band_top_eV": 0.0, "conduction_band_bottom_eV": 1.8}, "HSE06": {"valence_band_top_eV": -0.92, "conduction_band_bottom_eV": 1.93}}, "host_static_permittivity_in_r²SCAN_principal_values": [9.6, 12.0, 12.0], "r²SCAN": {"moments_and_shares": "within VASP's atomic spheres", "nearest_atoms_of_the_replaced_atom_Å": {"O": [2.06, 2.06, 2.07, 2.07, 2.07, 2.07]}, "by_charge": {"+2": {"is_settled": false, "nearest_atoms_Å": {"O": [1.91, 1.96, 2.05, 2.06, 2.09, 2.21]}, "guest_off_its_site_Å": 0.3, "largest_move_of_a_host_atom_Å": 1.11, "the_cell's_moment_μB": 2, "moment_on_the_guest_μB": -0.01, "highest_filled_orbital": {"eV": -0.23, "percent_on_the_guest": 0}, "lowest_empty_orbital": {"eV": -0.1, "percent_on_the_guest": 0}}, "+1": {"is_settled": false, "nearest_atoms_Å": {"O": [1.93, 1.97, 2.02, 2.07, 2.1, 2.18]}, "guest_off_its_site_Å": 0.28, "largest_move_of_a_host_atom_Å": 1.05, "the_cell's_moment_μB": 1, "moment_on_the_guest_μB": 0.0, "highest_filled_orbital": {"eV": -0.09, "percent_on_the_guest": 0}, "lowest_empty_orbital": {"eV": 0.06, "percent_on_the_guest": 0}}, "-1": {"is_settled": false, "nearest_atoms_Å": {"O": [2.06, 2.06, 2.08, 2.08, 2.08, 2.08]}, "guest_off_its_site_Å": 0.0, "largest_move_of_a_host_atom_Å": 0.03, "the_cell's_moment_μB": 1, "moment_on_the_guest_μB": 0.0, "highest_filled_orbital": {"eV": -0.08, "percent_on_the_guest": 0}, "lowest_empty_orbital": {"eV": 0.21, "percent_on_the_guest": 0}}, "-2": {"is_settled": false, "no_atom_moved_in_this_functional": true, "nearest_atoms_Å": {"O": [2.06, 2.07, 2.08, 2.08, 2.09, 2.09]}, "guest_off_its_site_Å": 0.01, "largest_move_of_a_host_atom_Å": 0.05, "the_cell's_moment_μB": 0, "highest_filled_orbital": {"eV": 0.2, "percent_on_the_guest": 0}, "lowest_empty_orbital": {"eV": 2.95, "percent_on_the_guest": 0}}}}, "HSE06": {"moments_and_shares": "Hirshfeld's and Voronoi's, in our DFT code", "nearest_atoms_of_the_replaced_atom_Å": {"O": [2.06, 2.06, 2.06, 2.06, 2.06, 2.06]}, "by_charge": {"+2": {"is_settled": false, "nearest_atoms_Å": {"O": [1.89, 1.94, 2.0, 2.06, 2.17, 2.23]}, "guest_off_its_site_Å": 0.39, "largest_move_of_a_host_atom_Å": 1.13, "the_cell's_moment_μB": 2, "moment_on_the_guest_μB": 0.01, "highest_filled_orbital": {"eV": -0.17, "percent_on_the_guest": 0}, "lowest_empty_orbital": {"eV": 1.64, "percent_on_the_guest": 0}}, "+1": {"is_settled": false, "nearest_atoms_Å": {"O": [1.9, 1.96, 2.0, 2.04, 2.16, 2.24]}, "guest_off_its_site_Å": 0.35, "largest_move_of_a_host_atom_Å": 1.17, "the_cell's_moment_μB": 1, "moment_on_the_guest_μB": 0.0, "highest_filled_orbital": {"eV": -0.06, "percent_on_the_guest": 0}, "lowest_empty_orbital": {"eV": 1.97, "percent_on_the_guest": 0}}, "0": {"is_settled": false, "nearest_atoms_Å": {"O": [1.94, 1.99, 2.03, 2.1, 2.14, 2.19]}, "guest_off_its_site_Å": 0.28, "largest_move_of_a_host_atom_Å": 1.06, "the_cell's_moment_μB": 0, "highest_filled_orbital": {"eV": 0.06, "percent_on_the_guest": 0}, "lowest_empty_orbital": {"eV": 3.84, "percent_on_the_guest": 0}}, "-1": {"is_settled": false, "nearest_atoms_Å": {"O": [2.02, 2.08, 2.08, 2.09, 2.1, 2.2]}, "guest_off_its_site_Å": 0.12, "largest_move_of_a_host_atom_Å": 0.13, "the_cell's_moment_μB": 1, "moment_on_the_guest_μB": 0.01, "highest_filled_orbital": {"eV": 0.08, "percent_on_the_guest": 0}, "lowest_empty_orbital": {"eV": 1.88, "percent_on_the_guest": 0}}, "-2": {"is_settled": false, "nearest_atoms_Å": {"O": [2.08, 2.09, 2.1, 2.1, 2.1, 2.1]}, "guest_off_its_site_Å": 0.0, "largest_move_of_a_host_atom_Å": 0.05, "the_cell's_moment_μB": 0, "highest_filled_orbital": {"eV": 0.18, "percent_on_the_guest": 0}, "lowest_empty_orbital": {"eV": 4.04, "percent_on_the_guest": 0}}}}, "DD-RSH-CAM": {"moments_and_shares": "Hirshfeld's and Voronoi's, in our DFT code", "nearest_atoms_of_the_replaced_atom_Å": {"O": [2.06, 2.06, 2.06, 2.06, 2.07, 2.07]}, "by_charge": {"+2": {"is_settled": false, "nearest_atoms_Å": {"O": [1.9, 1.95, 1.99, 2.11, 2.16, 2.21]}, "guest_off_its_site_Å": 0.35, "largest_move_of_a_host_atom_Å": 1.11, "the_cell's_moment_μB": 2, "moment_on_the_guest_μB": 0.01, "highest_filled_orbital": {"eV": -0.14, "percent_on_the_guest": 0}, "lowest_empty_orbital": {"eV": 4.05, "percent_on_the_guest": 1}}, "+1": {"is_settled": false, "nearest_atoms_Å": {"O": [1.94, 2.07, 2.08, 2.13, 2.13, 2.2]}, "guest_off_its_site_Å": 0.19, "largest_move_of_a_host_atom_Å": 0.15, "the_cell's_moment_μB": 3, "moment_on_the_guest_μB": 0.03, "highest_filled_orbital": {"eV": -0.13, "percent_on_the_guest": 0}, "lowest_empty_orbital": {"eV": 3.76, "percent_on_the_guest": 1}}, "0": {"is_settled": false, "nearest_atoms_Å": {"O": [2.08, 2.08, 2.08, 2.1, 2.11, 2.14]}, "guest_off_its_site_Å": 0.02, "largest_move_of_a_host_atom_Å": 0.14, "the_cell's_moment_μB": 2, "moment_on_the_guest_μB": 0.02, "highest_filled_orbital": {"eV": -0.02, "percent_on_the_guest": 0}, "lowest_empty_orbital": {"eV": 4.07, "percent_on_the_guest": 1}}, "-1": {"is_settled": false, "nearest_atoms_Å": {"O": [2.02, 2.1, 2.1, 2.11, 2.12, 2.22]}, "guest_off_its_site_Å": 0.13, "largest_move_of_a_host_atom_Å": 0.14, "the_cell's_moment_μB": 1, "moment_on_the_guest_μB": 0.01, "highest_filled_orbital": {"eV": 0.1, "percent_on_the_guest": 0}, "lowest_empty_orbital": {"eV": 4.26, "percent_on_the_guest": 1}}, "-2": {"is_settled": false, "nearest_atoms_Å": {"O": [2.11, 2.11, 2.12, 2.12, 2.12, 2.12]}, "guest_off_its_site_Å": 0.0, "largest_move_of_a_host_atom_Å": 0.06, "the_cell's_moment_μB": 0, "highest_filled_orbital": {"eV": 0.18, "percent_on_the_guest": 0}, "lowest_empty_orbital": {"eV": 5.4, "percent_on_the_guest": 0}}}}}, "structure": {"host": {"relaxed_in": "r²SCAN", "relaxed_by": "our DFT code", "cell": {"a": 4.759, "c": 3.201}, "sites": [["Sn", "2a", 0, 0, 0], ["O", "4f", 0.3059, 0.3059, 0]], "starting_structure": "a measured one from the Crystallography Open Database"}, "defect_in_r²SCAN": {"supercell_vectors_Å": [[9.519, 0.0, 0.0], [0.0, 9.519, 0.0], [0.0, 0.0, 9.603]], "the_16_nearest_atoms_from_the_guest_by_charge_Å": {"+2, not settled": [["O", -1.21, -1.47, 0.1], ["O", -0.63, 1.05, -1.53], ["O", 1.75, 0.67, 0.82], ["O", -0.66, 1.0, 1.68], ["O", 1.18, -0.86, -1.5], ["O", 1.41, -0.51, 1.61], ["Sn", 0.27, 0.09, -3.08], ["Sn", 0.21, 0.16, 3.35], ["O", -3.03, 1.52, 0.1], ["Sn", -2.11, -2.34, -1.49], ["Sn", -2.1, 2.45, -1.51], ["O", -1.18, 3.37, 0.1], ["O", -1.16, -1.39, -3.09], ["Sn", -2.12, -2.36, 1.68], ["O", 1.71, -3.2, 0.12], ["Sn", -2.12, 2.46, 1.7]], "+1, not settled": [["O", -1.22, -1.49, 0.09], ["O", -0.65, 1.03, -1.54], ["O", 1.74, 0.7, 0.75], ["O", -0.72, 0.96, 1.69], ["O", 1.17, -0.87, -1.52], ["O", 1.41, -0.51, 1.58], ["Sn", 0.26, 0.06, -3.08], ["Sn", 0.18, 0.14, 3.31], ["O", -3.06, 1.51, 0.08], ["Sn", -2.11, -2.35, -1.51], ["Sn", -2.12, 2.43, -1.52], ["O", -1.2, 3.36, 0.09], ["Sn", -2.13, -2.37, 1.67], ["O", -1.18, -1.42, -3.11], ["O", 1.69, -3.22, 0.11], ["Sn", -2.13, 2.43, 1.69]], "-1, not settled": [["O", 1.45, 1.45, 0.0], ["O", -1.45, -1.45, 0.0], ["O", 0.93, -0.93, 1.61], ["O", -0.93, 0.93, 1.61], ["O", 0.93, -0.93, -1.61], ["O", -0.93, 0.93, -1.61], ["Sn", 0.0, 0.0, 3.17], ["Sn", 0.0, 0.0, -3.17], ["O", -1.47, 3.33, 0.0], ["O", 1.47, -3.33, 0.0], ["O", -3.33, 1.47, 0.0], ["O", 3.33, -1.47, 0.0], ["Sn", -2.36, 2.36, 1.6], ["Sn", 2.36, 2.36, 1.59], ["Sn", -2.36, -2.36, 1.59], ["Sn", 2.36, 2.36, -1.59]], "-2, not settled": [["O", 1.46, 1.46, 0.0], ["O", -1.46, -1.47, 0.0], ["O", -0.93, 0.92, 1.61], ["O", 0.93, -0.93, 1.61], ["O", -0.93, 0.93, -1.62], ["O", 0.93, -0.93, -1.62], ["Sn", 0.0, 0.0, 3.15], ["Sn", 0.0, 0.0, -3.15], ["O", -1.48, 3.33, 0.0], ["O", 1.48, -3.34, 0.0], ["O", -3.34, 1.47, 0.0], ["O", 3.33, -1.48, 0.0], ["Sn", 2.35, 2.34, 1.57], ["Sn", 2.35, 2.34, -1.58], ["Sn", -2.35, -2.35, 1.57], ["Sn", -2.34, 2.34, 1.6]]}}}, "notes": {"on all the methods": ["Charges from +2 to −2 were calculated, in a supercell of 72 atoms whose images lie 9.5 Å apart. There, at one mean-value k-point, away from Γ, VASP relaxed 66 defect structures with PBEsol, and then, with r²SCAN, the best at each charge that the defect held. A relaxation stops, often at its first step in the second functional, once it is predicted to gain under 4 meV more in the first or 8 meV in the second (16 after its first step), and that gain is counted. One that runs out of steps may have up to 50 meV left. The size correction (after Kumagai and Oba) uses a static permittivity of 9.6 to 12.0 by axis. Of the structures in PBEsol, 44 began from random distortions, at charges of +2, +1, 0, −1 and −2, and 23 of these came to no usable end. Where PBEsol left other forms near the best there, the lowest few were relaxed in r²SCAN too. That stage found no clearly lower state that is counted.", "Only the nearest neighbours are listed, so longer bonds may be left out.", "Every value leaves out spin–orbit coupling, which in r²SCAN hardly changes the host's gap.", "The host was relaxed with its symmetry kept. On a coarser k-mesh that both codes took, VASP's gap with the supercell's PAW files differs from our DFT code's in HSE06 by −0.016 eV (−0.5%), and in DD-RSH-CAM by −0.038 eV (−0.9%).", "DD-RSH-CAM's share of exact exchange comes from the electronic permittivity in r²SCAN, and wasn't made self-consistent. Fitted to the screening in the random-phase approximation on r²SCAN's bands, its inverse range is 1.46 Å⁻¹.", "The search can still miss a lower structure. In 91 settled defects of a random sample, twelve further random starting structures at each charge that they held lowered the least energy at some Fermi level by over 0.1 eV in 11, in r²SCAN's first supercell. The median of those falls was 0.4 eV (17% of the gap), and the largest 1.9 eV. Counting unstable charges too, 27 of 424 states fell by over 0.1 eV. This record's values include no such further random structures.", "To scale any error here, 0.1 eV is 3.5% of this crystal's gap in HSE06. The tests and other runs of ours that the methods' notes cite mostly used earlier builds of the programs."], "on r²SCAN": ["Aligned by the mean electrostatic potential, HSE06's valence-band top lies 0.92 eV below r²SCAN's, and its conduction-band bottom 0.13 eV above r²SCAN's, whose gap is 1.80 eV with the supercell's settings. Unless it is said below, a deep level stays put while those edges move, so its depth changes by that edge's shift.", "With r²SCAN, VASP also relaxed the states that are stable or nearly so in a larger supercell, of 144 atoms whose images lie 13.5 Å apart, and corrected them likewise. That changed their energies by −0.05 eV at +2, −0.04 eV at +1, −0.05 eV at 0, 0.00 eV at −1, +0.03 eV at −1 with the hole trapped and +0.08 eV at −2. The results include those changes, while the structures and the relaxation that follows a capture are the first cell's. Any other charge takes the change of the nearest one that was repeated without a trapped carrier. Counting from the valence-band top, the first cell alone gave (+2/+1) at 0.48 eV; (+1/−1) unsettled at 0.61 eV; (−1/−2) at 1.49 eV. Not all of that is settled.", "It isn't clear whether one of its orbitals shifts with a band edge from r²SCAN to HSE06, which leaves its donor level (between 2.21 and 2.64 eV below the conduction-band bottom) unsettled.", "At a charge of −2, it has 6 O at 2.06 to 2.09 Å, where Sn had 6 O at 2.06 Å. At a charge of −1, with one unpaired electron and 70% of the atoms' spin on six O, it has 6 O at 2.06 to 2.08 Å, where Sn had 6 O at 2.06 Å. At a charge of +1, with one unpaired electron and 55% of the atoms' spin on five O, it has 6 O at 1.93 to 2.18 Å, where Sn had 6 O at 2.06 Å, and lies 0.3 Å off the site, and one O atom has moved 1.0 Å off its site, and two O have formed a bond of 1.50 Å. At a charge of +2, with two unpaired electrons and 45% of the atoms' spin on three O, it has 6 O at 1.91 to 2.21 Å, where Sn had 6 O at 2.06 Å, and lies 0.3 Å off the site, and one O atom has moved 1.1 Å off its site, and two O have formed a bond of 1.47 Å.", "At a charge of −2 the defect can capture a hole from the valence-band top, which frees 1.57 eV. The atoms then move, by 0.9 amu^½ Å in mass-weighted distance. Any error in HSE06's gap passes into these energies. With the atoms held, the captured hole's level lies near its band as the supercell's own run has that, which needn't be at the edge from which these energies count. So it may be mixed with that band's states, which would weaken the forces, and the relaxation energy, the phonons' energy, the Huang–Rhys factor, the barrier and any emission aren't settled. The hole is taken from its band's edge, though by this method it first traps itself in this crystal, by 0.19 eV, which would lower the zero-phonon line by as much. In our tests of an earlier version of this method in GaN, emission peaks were 0.15 to 0.9 eV too low, or 4 to 26% of its gap.", "At a charge of +2 the last hole lies on the host, is repelled by the defect, and is bound by less than the valence-band top moves from r²SCAN to HSE06, so that charge isn't counted. The closed shell at a charge of 0 came out unstable beside a stable open one, from whose structure it may not have been started. So a lower form or spin of it may have been missed, and its energy and levels aren't settled. Whether a charge more positive than +1 is stable isn't known, since that turns on an energy that this method can't give.", "These numbers aren't settled, and are only for information. The charges that came out stable are +2, +1, −1 and −2. With the Fermi level at the valence-band top, the formation energy came out at 3.12 eV at a charge of +2, 3.62 eV at +1 and 4.47 eV at 0. Counted from the valence-band top, the runs put the level (+2/+1) at 0.49 eV and the level (+1/−1) at 0.64 eV.", "O₂ is taken as no richer than at 1000 K and 1 bar, and all else is at 0 K.", "Its structure at a charge of 0 isn't described here, and may differ by bonds that are broken or made. HSE06 often makes so wide a gap too narrow, by a few tenths of an eV or, in the widest, by over 2 eV, so levels may lie further from one edge or both than is given, and one just inside the true gap may be missed. The edges' error also passes into the formation energies of charged states, and of those with a shallow or localised carrier.", "The chemical potentials rest on energies at 0 K in r²SCAN, by our DFT code, of the elements, the host and any competing phases, each relaxed within its symmetry and searched for lower magnetic states in small cells. Those phases were picked from lists of known and predicted crystals by earlier calculations and learned potentials' estimates, so one may have been missed. Unmeasured cells that seem to be only the host with a little of the guest weren't counted.", "The potentials depend on a compound of which our lists have no measured structure. If it isn't really so stable, the defect would usually cost less.", "Between the charges +2 and +1 this Mg's Bader charge changes by only 0.01 e, so the carriers that make that difference probably lie mostly on the host's atoms.", "Between the charges +1 and −1 this Mg's Bader charge changes by only 0.01 e, so the carriers that make that difference probably lie mostly on the host's atoms.", "Between the charges −1 and −2 this Mg's Bader charge changes by only 0.01 e, so the carriers that make that difference probably lie mostly on the host's atoms."], "on HSE06": ["Our DFT code then relaxed the perfect cell and seven of the defect's structures in HSE06, on the same lattice. The perfect cell's atoms hardly moved. The valence-band top and the gap of 2.86 eV are HSE06's by our DFT code for the crystal's own cell, whose atoms were relaxed likewise, but on a k-mesh and with its symmetry kept. That widened the gap by 0.01 eV.", "The study in r²SCAN has these doubts. At a charge of +2 the last hole lies on the host, is repelled by the defect, and is bound by less than the valence-band top moves from r²SCAN to HSE06, so that charge isn't counted. The closed shell at a charge of 0 came out unstable beside a stable open one, from whose structure it may not have been started. So a lower form or spin of it may have been missed, and its energy and levels aren't settled. Whether a charge more positive than +1 is stable isn't known, since that turns on an energy that this method can't give. The hybrid started only from its structures and what those became in the other hybrid, so a level beside a charge of 0 isn't settled here either.", "A charge of +2 isn't counted, since in r²SCAN the last carrier at +2 lies on the host, and is repelled by the defect.", "At each structure's end our DFT code searched for a lower electronic state, with the net spin free. The atoms were held in that search, so it can miss a state that is lower only once they have moved. For the states that count it found none more than 0.03 eV lower.", "At a charge of +1 the defect was also relaxed from the structure and spin that it first had in DD-RSH-CAM, which gave no clearly lower state that it holds tightly.", "With r²SCAN, VASP also relaxed the states that are stable or nearly so in a larger supercell, of 144 atoms whose images lie 13.5 Å apart, and corrected them likewise. That changed their energies by −0.05 eV at +2, −0.04 eV at +1, −0.05 eV at 0, 0.00 eV at −1 and +0.08 eV at −2. HSE06 wasn't run in that cell, and its energies at those charges are given the same changes. Any other charge takes the change of the nearest one that was repeated without a trapped carrier. Where its own hole is spread and not trapped, that state takes the change of the one without it.", "As the Fermi level rises through the gap, the defect's charge seems to go from +2 to +1, then 0, then −1, then −2. (+2/+1) isn't settled, and came out 0.29 eV above the valence-band top and 2.57 eV below the conduction-band bottom. (+1/0) isn't settled, and came out 0.67 eV above the valence-band top and 2.19 eV below the conduction-band bottom. (0/−1) isn't settled, and came out 0.85 eV above the valence-band top and 2.01 eV below the conduction-band bottom. (−1/−2) lies 1.25 eV above the valence-band top and 1.61 eV below the conduction-band bottom.", "Counting from the valence-band top, the study from r²SCAN's energies, in HSE06's gap of 2.85 eV on r²SCAN's structure, has (+2/+1) at 0.49 eV; (+1/−1) at 0.64 eV; (−1/−2) at 1.57 eV. Not all of that study's levels are settled.", "At a charge of −2, it has 6 O at 2.10 Å, where Sn had 6 O at 2.06 Å. At a charge of −1, with one unpaired electron and 85% of the atoms' spin on one O, it has 6 O at 2.02 to 2.20 Å, where Sn had 6 O at 2.06 Å. At a charge of 0, it has 6 O at 1.94 to 2.19 Å, where Sn had 6 O at 2.06 Å, and lies 0.3 Å off the site, and one O atom has moved 1.1 Å off its site, and two O have formed a bond of 1.49 Å. At a charge of +1, with one unpaired electron and 67% of the atoms' spin on one O, it has 6 O at 1.90 to 2.24 Å, where Sn had 6 O at 2.06 Å, and lies 0.3 Å off the site, and one O atom has moved 1.2 Å off its site, and two O have formed a bond of 1.43 Å. At a charge of +2, with two unpaired electrons and 77% of the atoms' spin on two O, it has 6 O at 1.89 to 2.23 Å, where Sn had 6 O at 2.06 Å, and lies 0.4 Å off the site, and one O atom has moved 1.1 Å off its site, and two O have formed a bond of 1.44 Å.", "The defect's own relaxation in HSE06 gained 0.51 eV at +2, 0.50 eV at +1, 0.06 eV at 0, 0.03 eV at −1 and 0.03 eV at −2.", "At a charge of −1 the defect can capture an electron from the conduction-band bottom, which frees 1.61 eV. The atoms then move, by 2.8 amu^½ Å in mass-weighted distance, and give 1.29 eV to phonons, so the emission peaks at 0.32 eV. Of that relaxation, 0.33 eV is the correction for the cell's size, mostly for the ions' polarisation beyond it. The motion and its forces are only those within the cell. By the forces that set off that motion, the phonons' mean energy is 50 meV, and so the Huang–Rhys factor is 26. That makes the band 0.60 eV wide at half its height in the cold, and 0.69 eV at 300 K. The two states' parabolas cross 0.02 eV up, which is the classical barrier to capture without light. Any error in HSE06's gap passes into these energies. Stiff modes rule the phonons' mean energy, so the Huang–Rhys factor is a lower bound. By these energies so much of what the capture frees goes to phonons that it would hardly give light, so its peak and width are only for information. This hybrid's light, as it's calculated here, wasn't checked against measurement.", "That near the valence-band top, and at so high a charge, (+2/+1) may not lie in the gap at all, given the error of the correction for the cell's size.", "HSE06 often makes so wide a gap too narrow, by a few tenths of an eV or, in the widest, by over 2 eV, so levels may lie further from one edge or both than is given, and one just inside the true gap may be missed.", "The search can miss holes that are trapped on separate anions, and the hybrid was given a further start for them only where its notes say so, on one choice of atoms. So a state with several holes may lie lower than any here, by some tenths of an eV or more, which would move or add levels on the valence band's side.", "This Mg has no valence electron left to give once the defect's charge is −2, so at 0 the further holes are on the host's atoms."], "on DD-RSH-CAM": ["Our DFT code then relaxed the perfect cell and nine of the defect's structures in DD-RSH-CAM, on the same lattice. The perfect cell's atoms moved by up to 0.01 Å, which gained 0.02 eV, and the defect's structures were given the same moves beforehand. The valence-band top and the gap of 4.14 eV are DD-RSH-CAM's by our DFT code for the crystal's own cell, whose atoms were relaxed likewise, but on a k-mesh and with its symmetry kept. That widened the gap by 0.02 eV. DD-RSH-CAM's share of exact exchange falls from 100% at short range to 24% at long range, which is the inverse of the crystal's electronic permittivity, and is half way between at 0.3 Å.", "The study in r²SCAN has these doubts. At a charge of +2 the last hole lies on the host, is repelled by the defect, and is bound by less than the valence-band top moves from r²SCAN to HSE06, so that charge isn't counted. The closed shell at a charge of 0 came out unstable beside a stable open one, from whose structure it may not have been started. So a lower form or spin of it may have been missed, and its energy and levels aren't settled. Whether a charge more positive than +1 is stable isn't known, since that turns on an energy that this method can't give. But for a further hole, the hybrid started only from its structures and what those became in the other hybrid, so a level beside a charge of 0 isn't settled here either.", "A charge of +2 isn't counted, since in r²SCAN the last carrier at +2 lies on the host, and is repelled by the defect.", "At each structure's end our DFT code searched for a lower electronic state, with the net spin free. The atoms were held in that search, so it can miss a state that is lower only once they have moved. For the states that count it found none more than 0.03 eV lower.", "At a charge of +1 the defect was also relaxed from the structure and spin that it first had in HSE06, which gave no clearly lower state that it holds tightly. At a charge of 0 the defect was also relaxed from this hybrid's state at a charge of −1, with a further hole put on another O nearby, which gave the state that counts, whose gain on relaxing is from there. It takes the larger supercell's change at −1, whatever is said of its own charge. At a charge of +1 the defect was also relaxed from this hybrid's state at a charge of 0, with a further hole put on another O nearby, which gave the state that counts, whose gain on relaxing is from there. It takes the larger supercell's change at 0, whatever is said of its own charge.", "With r²SCAN, VASP also relaxed the states that are stable or nearly so in a larger supercell, of 144 atoms whose images lie 13.5 Å apart, and corrected them likewise. That changed their energies by −0.05 eV at +2, −0.04 eV at +1, −0.05 eV at 0, 0.00 eV at −1 and +0.08 eV at −2. DD-RSH-CAM wasn't run in that cell, and its energies at those charges are given the same changes. Any other charge takes the change of the nearest one that was repeated without a trapped carrier. Where its own hole is spread and not trapped, that state takes the change of the one without it.", "As the Fermi level rises through the gap, the defect's charge seems to go from +2 to +1, then 0, then −1, then −2. (+2/+1) isn't settled, and came out 1.26 eV above the valence-band top and 2.89 eV below the conduction-band bottom. (+1/0) isn't settled, and came out 1.75 eV above the valence-band top and 2.39 eV below the conduction-band bottom. (0/−1) isn't settled, and came out 2.08 eV above the valence-band top and 2.07 eV below the conduction-band bottom. (−1/−2) lies 2.54 eV above the valence-band top and 1.60 eV below the conduction-band bottom.", "Counting from the valence-band top, the study from r²SCAN's energies, in HSE06's gap of 2.9 eV, has (+2/+1) at 0.49 eV; (+1/−1) at 0.64 eV; (−1/−2) at 1.57 eV. That puts (+2/+1) 2.36 eV, (+1/−1) 2.21 eV and (−1/−2) 1.29 eV below HSE06's conduction-band bottom. Not all of that study's levels are settled.", "At a charge of −2, it has 6 O at 2.12 Å, where Sn had 6 O at 2.06 Å. At a charge of −1, with one unpaired electron and 90% of the atoms' spin on one O, it has 6 O at 2.02 to 2.22 Å, where Sn had 6 O at 2.06 Å. At a charge of 0, with two unpaired electrons and 90% of the atoms' spin on two O, it has 6 O at 2.08 to 2.14 Å, where Sn had 6 O at 2.06 Å. At a charge of +1, with three unpaired electrons and 91% of the atoms' spin on three O, it has 6 O at 1.94 to 2.20 Å, where Sn had 6 O at 2.06 Å. At a charge of +2, with two unpaired electrons and 89% of the atoms' spin on two O, it has 6 O at 1.90 to 2.21 Å, where Sn had 6 O at 2.06 Å, and lies 0.4 Å off the site, and one O atom has moved 1.1 Å off its site, and two O have formed a bond of 1.46 Å.", "The defect's own relaxation in DD-RSH-CAM gained 0.84 eV at +2, 0.67 eV at +1, 0.47 eV at 0, 0.08 eV at −1 and 0.07 eV at −2.", "The following capture's numbers are only for information, and aren't settled, since its level isn't. At a charge of −1 the defect can capture a hole from the valence-band top, which frees 2.08 eV. The atoms then move, by 2.9 amu^½ Å in mass-weighted distance, and give 1.31 eV to phonons, so the emission peaks at 0.77 eV. Of that relaxation, 0.29 eV is the correction for the cell's size, mostly for the ions' polarisation beyond it. The motion and its forces are only those within the cell. By the forces that set off that motion, the phonons' mean energy is 51 meV, and so the Huang–Rhys factor is 25. That makes the band 0.61 eV wide at half its height in the cold, and 0.70 eV at 300 K. The two states' parabolas cross 0.11 eV up, which is the classical barrier to capture without light. Any error in DD-RSH-CAM's gap passes into these energies.", "In our tests on oxides of Zn, Cd or main-group metals, DD-RSH-CAM's gap was usually wider than the measured one, in nine of them by 0.7 eV on average. So this gap may be too wide, and levels may lie nearer one edge or both than is given.", "The search can miss holes that are trapped on separate anions, and the hybrid was given a further start for them only where its notes say so, on one choice of atoms. So a state with several holes may lie lower than any here, by some tenths of an eV or more, which would move or add levels on the valence band's side.", "A further hole began with its spin parallel to the others. "]}, "run_times": ["HSE06 single point, with a search for lower states, in our DFT code (72 atoms): 282 s on 8 vCPUs (AMD EPYC).", "HSE06 relaxation, with a search for lower states, in our DFT code (72 atoms): 135 s on 8 vCPUs (AMD EPYC).", "HSE06 band edges of the host in our DFT code (6 atoms): 7 s on 16 vCPUs (AMD EPYC).", "HSE06 relaxation of the host's own cell in our DFT code (6 atoms): 16 s on 8 vCPUs (AMD EPYC).", "HSE06 band edges of the host in our DFT code (6 atoms): 15 s on 8 vCPUs (AMD EPYC).", "HSE06 relaxation, with a search for lower states, in our DFT code, 7 runs (72 atoms): 18 to 34 s each on one H200.", "DD-RSH-CAM single point, with a search for lower states, in our DFT code, 2 runs (72 atoms): 334 to 1,639 s each on 8 vCPUs (AMD EPYC, Intel Xeon).", "DD-RSH-CAM relaxation, with a search for lower states, in our DFT code, 3 runs (72 atoms): 217 to 2,302 s each on 8 vCPUs (AMD EPYC, Intel Xeon).", "DD-RSH-CAM band edges of the host in our DFT code (6 atoms): 11 s on 16 vCPUs (AMD EPYC).", "DD-RSH-CAM relaxation of the host's own cell in our DFT code (6 atoms): 16 s on 8 vCPUs (AMD EPYC).", "DD-RSH-CAM band edges of the host in our DFT code (6 atoms): 15 s on 8 vCPUs (AMD EPYC).", "DD-RSH-CAM relaxation, with a search for lower states, in our DFT code, 7 runs (72 atoms): 20 to 52 s each on one H200.", "HSE06 single point, with a search for lower states, in our DFT code (72 atoms): 9 s on one H200.", "HSE06 single point of a reference in our DFT code, 2 runs (2 atoms): 22 to 24 s each on 8 vCPUs (AMD EPYC).", "r²SCAN single point, with a search for lower states, in our DFT code, 5 runs (72 atoms): 32 to 140 s each on 8 vCPUs (AMD EPYC).", "r²SCAN single point of a reference in our DFT code, 2 runs (2 atoms): 3 to 4 s each on 8 vCPUs (AMD EPYC).", "G₀W₀ of the host in our DFT code (6 atoms): 6 s on 16 vCPUs (AMD EPYC).", "G₀W₀ of a doped supercell in our DFT code (72 atoms): 44 s on 16 vCPUs (AMD EPYC)."]}